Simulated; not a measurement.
{"formula": "CaMn(SeO4)2", "space_group": "R-3", "property": "magnetic ground state among collinear orders", "method": {"name": "r²SCAN+U (U = 1.7 eV on Mn)", "program": "dft", "known_error": "On oxides and halides with a U in our tests, it told rightly whether a magnet has a net moment or is an antiferromagnet in 158 of 184, missed measured ordered moments by 0.3 μB on average, and gave an order to 10 of 11 that really have none. Its competing phases and elements may have used any of our builds. Put on one zero, their energies agreed within 0.13 meV per atom in nine of ten, but about one magnetic run in fifty ended in another state."}, "notes": ["The moments are spins alone, and a site's is that within a sphere whose radius is about 0.4 of its atom's shortest bond.", "In our tests on oxides of divalent Mn or Ni, the gap in r²SCAN with a U was mostly too narrow, by up to 1.8 eV."], "caution": "Some of these results are doubtful; see the notes after them.", "structure": {"cell": {"a": 4.966, "c": 21.238}, "sites": [["Ca", "3a", 0, 0, 0], ["Mn", "3b", 0, 0, 0.5], ["Se", "6c", 0, 0, 0.2509], ["O", "6c", 0, 0, 0.3283], ["O", "18f", -0.0181, 0.3084, 0.2284]], "relaxed_in": "r²SCAN+U (U = 1.7 eV on Mn)", "starting_structure": "a guess, made by putting other elements into a known structure and scaling its cell"}, "values": {"magnetic_order": "ferromagnetic", "kind_of_order_is_decided_in_this_method": false, "net_moment_μB_per_formula_unit": 5.0, "magnetisation_T": 0.39, "site_moments_μB": {"Mn": 4.31}, "list_of_orders": [{"order": "parallel spins", "energy_meV_per_magnetic_atom": 0}, {"order": "spins opposed in none of the Mn–Mn pairs at 4.97 Å and all at 7.64 Å", "energy_meV_per_magnetic_atom": 0.0}, {"order": "spins opposed in 2/3 of the Mn–Mn pairs at 4.97 Å and 1/3 at 7.64 Å", "energy_meV_per_magnetic_atom": 0.4}, {"order": "spins opposed in 2/3 of the Mn–Mn pairs at 4.97 Å and 2/3 at 7.64 Å", "energy_meV_per_magnetic_atom": 0.5}]}, "ground_state": {"method": "r²SCAN+U", "program": "dft", "energy_above_hull_meV_per_atom": 125}, "notes_on_the_results": {"notes": ["By their coarse meshes of k-points, the list's energies can be several meV off.", "The lowest orders that were compared lie within 1 meV per magnetic atom of each other, so in this method the crystal would order only below about 10 K, if at all, unless other pairs of spins couple more strongly.", "The magnetic order is undecided, since the lowest states are too close to rank with confidence. One of them has opposed spins and no net moment, and the values are for another.", "This is the lowest state found from four collinear starts. The list's distances and energies, per Mn, are from rougher runs with fewer k-points, on the structure relaxed from parallel spins. With the full k-points, and relaxed only where that promised a gain, the best other state lies within 0.1 meV per Mn of it. The gap depends on the order: in r²SCAN+U and on the same k-points, another state, with opposed spins and no net moment, has a gap that is 0.13 eV wider. In the rougher runs, an opposed order at +0.4 meV per Mn has a gap in r²SCAN+U that is 0.20 eV wider than parallel spins'."]}}